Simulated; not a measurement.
{"formula": "Zr5Si4", "space_group": "P6_3/mcm", "property": "Bader charges", "method": {"name": "r²SCAN, with Bader's analysis of the density", "program": "our DFT code", "known_error": "In our tests on over 100 crystals, our DFT code's and VASP's mean charges of an element differed by 0.01 e in the median, and by about 0.3 e at most, in perchlorates, where our DFT code's match a calculation with all the electrons."}, "notes": ["Sites are numbered by element in the order of the structure's list, and are given only where an element's atoms differ by 0.05 e or more.", "A Bader charge is not an oxidation state: in a salt it's usually smaller, and in an alloy it also counts how the atoms share the space.", "Our own script averages the atoms' charges, and gives any maximum of the density on a bond between two like atoms of a non-metal or metalloid to those atoms.", "Electrons between the atoms, as in an electride, count as an atom's unless the density has a maximum there."], "caution": "The crystal's structure or ground state is in some doubt; see the notes after the results.", "values": {"mean_charges_e": {"Zr": 1.27, "Si": -1.58}, "charges_of_unlike_sites_e": {"Zr1": 1.09, "Zr2": 1.39, "Si1": -1.26, "Si2": -1.69}, "mean_basin_volumes_Å3": {"Zr": 15.1, "Si": 22.5}}, "structure": {"cell": {"a": 8.221, "c": 5.653}, "sites": [["Zr", "4d", "1/3", "2/3", 0], ["Zr", "6g", 0.2696, 0, 0.25], ["Si", "2b", 0, 0, 0], ["Si", "6g", 0.6073, 0, 0.25]], "relaxed_in": "r²SCAN", "starting_structure": "a calculated one from the Alexandria database"}, "ground_state": {"method": "r²SCAN", "program": "our DFT code", "energy_above_hull_meV_per_atom": 94, "magnetic_order": "none"}, "notes_on_the_results": {"notes": ["The remaining notes are on the crystal's structure and ground state.", "Another structure of this formula, one from the Materials Project in space group P4_12_12, lies 94 meV per atom below the crystal."]}, "run_times": {"this_property": ["Our DFT code, r²SCAN single point with Bader charges (18 atoms, 324 k-points): 50 s on 4 vCPUs (AMD EPYC)."]}}